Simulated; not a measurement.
{"formula": "Sr11Ca3", "space_group": "Immm", "property": "Bader charges", "method": {"name": "r²SCAN, with Bader's analysis of the density", "program": "our DFT code", "known_error": "In our tests on over 100 crystals, our DFT code's and VASP's mean charges of an element differed by 0.01 e in the median, and by about 0.3 e at most, in perchlorates, where our DFT code's match a calculation with all the electrons."}, "notes": ["Sites are numbered by element in the order of the structure's list, and are given only where an element's atoms differ by 0.05 e or more.", "A Bader charge is not an oxidation state: in a salt it's usually smaller, and in an alloy it also counts how the atoms share the space.", "Our own script averages the atoms' charges, and gives any maximum of the density on a bond between two like atoms of a non-metal or metalloid to those atoms.", "Electrons between the atoms, as in an electride, count as an atom's unless the density has a maximum there."], "caution": "The crystal's structure or ground state is in some doubt; see the notes after the results.", "structure": {"cell": {"a": 4.171, "b": 18.034, "c": 20.462}, "sites": [["Sr", "2a", 0, 0, 0], ["Sr", "4h", 0, 0.2674, 0.5], ["Sr", "8l", 0, 0.1068, 0.3537], ["Sr", "8l", 0, 0.1922, 0.1722], ["Ca", "2d", 0.5, 0, 0.5], ["Ca", "4j", 0.5, 0, 0.1932]], "relaxed_in": "r²SCAN", "starting_structure": "a calculated one from the Alexandria database"}, "values": {"mean_charges_e": {"Sr": 0.23, "Ca": -0.75}, "charges_of_unlike_sites_e": {"Sr1": 0.42, "Sr2": -0.55, "Sr3": 0.51, "Sr4": 0.3, "Ca1": -0.53, "Ca2": -0.86}, "mean_basin_volumes_Å3": {"Sr": 50.8, "Ca": 68.2}, "electrons_outside_the_atoms_per_formula_unit": 0.32}, "ground_state": {"method": "r²SCAN", "program": "our DFT code", "energy_above_hull_meV_per_atom": 64, "magnetic_order": "antiferromagnetic"}, "notes_on_the_results": {"notes": ["The density has maxima away from the nuclei, whose 0.32 electrons per formula unit belong to no atom.", "The remaining notes are on the crystal's structure and ground state.", "DFT often gives a metal weak moments that the real one lacks, so this one's may not be real."]}, "run_times": {"this_property": ["Our DFT code, r²SCAN single point with Bader charges, 2 runs (14 atoms, 144 k-points, spin-polarised): 5.2 to 13 min each on 16 vCPUs (AMD EPYC)."]}}